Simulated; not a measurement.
{"formula": "Y2ScZn3", "space_group": "P-3m1", "property": "Bader charges", "method": {"name": "r²SCAN, with Bader's analysis of the density", "program": "our DFT code", "known_error": "In our tests on over 100 crystals, our DFT code's and VASP's mean charges of an element differed by 0.01 e in the median, and by about 0.3 e at most, in perchlorates, where our DFT code's match a calculation with all the electrons."}, "notes": ["Sites are numbered by element in the order of the structure's list, and are given only where an element's atoms differ by 0.05 e or more.", "A Bader charge is not an oxidation state: in a salt it's usually smaller, and in an alloy it also counts how the atoms share the space.", "Our own script averages the atoms' charges, and gives any maximum of the density on a bond between two like atoms of a non-metal or metalloid to those atoms.", "Electrons between the atoms, as in an electride, count as an atom's unless the density has a maximum there."], "caution": "The crystal's structure or ground state is in some doubt; see the notes after the results.", "structure": {"cell": {"a": 4.935, "c": 6.052}, "sites": [["Y", "2d", "1/3", "2/3", 0.3182], ["Sc", "1a", 0, 0, 0], ["Zn", "1b", 0, 0, 0.5], ["Zn", "2d", "1/3", "2/3", 0.8319]], "relaxed_in": "r²SCAN", "starting_structure": "a calculated one from the Alexandria database"}, "values": {"mean_charges_e": {"Y": 1.49, "Sc": 1.43, "Zn": -1.47}, "charges_of_unlike_sites_e": {"Zn1": -1.43, "Zn2": -1.49}, "mean_basin_volumes_Å3": {"Y": 17.0, "Sc": 13.4, "Zn": 26.8}}, "ground_state": {"method": "r²SCAN", "program": "our DFT code", "energy_above_hull_meV_per_atom": 15, "magnetic_order": "none"}, "notes_on_the_results": {"notes": ["The remaining notes are on the crystal's structure and ground state.", "Another structure of this formula, one from Alexandria in space group P4/mmm, lies 6 meV per atom below the crystal."]}, "run_times": {"this_property": ["Our DFT code, r²SCAN single point with Bader charges (6 atoms, 800 k-points): 20 s on 4 vCPUs (AMD EPYC)."]}}